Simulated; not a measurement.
{"material": "amorphous Ti₀.₉Al₀.₁O₁.₉₅ on monolayer MoS₂", "family": "amorphous insulators on monolayer channels", "design": {"channel": "MoS2", "host": "Ti", "guest": "Al", "share": 0.1, "nitrogen": 0}, "what": "one cell of amorphous Ti₀.₉Al₀.₁O₁.₉₅", "formula": "Al4Ti32O70", "method": "Quenched from the melt with the learned potential PET-MAD, which also gave the vibrations, and relaxed with its cell in r²SCAN (our DFT code). The gap with vibrations is from one snapshot, so its difference from the gap at rest is noisy. A gap is at Γ. It passes over one filled level for every 20 anions, and up to as many empty ones that are spread over fewer than ten atoms. The number of empty levels that are passed over is 0 in r²SCAN, 0 in HSE06, and in dielectric-dependent PBE0 0 at rest and 2 in the snapshot. So those four gaps may not all end on the same level. With no empty level passed over in each, and the same filled ones, the gaps would be 3.46, 4.67, 5.30 and 4.58 eV. Our DFT code is version 0.2.0, and VASP is version 6.6.1, in our patched build r10. PET-MAD gives forces in two ways, as the gradient of its energy and by a quicker direct prediction, which needn't agree with it. This cell was quenched with the gradient, and the glasses in the method's own check against measurements with the direct forces. The optical permittivity is from r²SCAN in VASP.", "check_against_measurements": {"summary": "This method failed its check, against 20 barriers for holes by photoemission on MoS₂ and WS₂ of one or more layers. A change of insulator was 1.31 eV off (root mean square), where 0.5 was allowed and predicting no change gives 1.28. The values were 1.0 eV off, and the worst, one each of TiO₂ and ZnO, 2.5 eV. Three changes of channel on silica were 0.95 eV off, against 0.57. Six conduction edges by internal photoemission were from 0.4 eV too low to 1.4 eV too high. These figures are from before hydrogen was tethered to the anions in the melt. The channel's gap, which the barrier for electrons subtracts, is unchecked, as are the density, the permittivity and the bonds.", "properties": {}}, "caveats": ["By our own rule, a cell is partly crystallised if its cations' strongest Bragg peak is over half a perfect crystal's. Glassy ones have 0.15 to 0.4 of it, and some lie between.", "The hybrid's gaps of these glasses can miss those of real films by about 2 eV either way. Silica's is 9.9 eV against a measured 8.9 (Afanas'ev and Stesmans, 2000)."], "quench_ps": 14.4, "partly_crystallised": false, "density_g_cm3": 3.116, "optical_permittivity_zz": 4.235, "gap_ev": {"r2scan": 3.457, "hse06": 4.67, "dielectric_dependent_pbe0": 5.304, "dielectric_dependent_pbe0_with_vibrations": 4.914}, "cations": {"Al": {"anions_around": 4.5, "median_bond_angstrom": 1.815}, "Ti": {"anions_around": 5.062, "median_bond_angstrom": 1.888}}, "largest_force_left_ev_angstrom": 0.02, "structure_from_learned_potential": {"lattice_angstrom": [[11.414, 0.0, 0.0], [0.0, 11.414, 0.0], [0.0, 0.0, 11.414]], "sites_fractional": [["O", 0.448, 0.2451, 0.6791], ["Al", 0.5765, 0.9464, 0.3486], ["Ti", 0.5207, 0.1249, 0.566], ["Ti", 0.1244, 0.1996, 0.3459], ["Ti", 0.4935, 0.6612, 0.9549], ["Ti", 0.4733, 0.7365, 0.721], ["O", 0.6274, 0.4049, 0.6877], ["O", 0.6044, 0.5851, 0.203], ["O", 0.3321, 0.0172, 0.8512], ["O", 0.9623, 0.2997, 0.9459], ["O", 0.1083, 0.0968, 0.9771], ["O", 0.4235, 0.4393, 0.8344], ["O", 0.7284, 0.9102, 0.0936], ["Ti", 0.1612, 0.752, 0.1038], ["O", 0.6726, 0.0556, 0.2891], ["Ti", 0.9878, 0.3931, 0.2478], ["Al", 0.4402, 0.1268, 0.0219], ["Ti", 0.6856, 0.5377, 0.6285], ["Al", 0.9724, 0.0915, 0.5993], ["Ti", 0.7612, 0.062, 0.7446], ["O", 0.2848, 0.2008, 0.3312], ["O", 0.5464, 0.9676, 0.5008], ["O", 0.479, 0.1563, 0.1776], ["O", 0.9618, 0.0329, 0.7815], ["O", 0.0119, 0.7178, 0.1584], ["Ti", 0.3196, 0.6681, 0.3619], ["Ti", 0.5972, 0.2103, 0.2675], ["O", 0.9879, 0.5515, 0.5766], ["O", 0.1416, 0.8716, 0.8338], ["Ti", 0.0398, 0.445, 0.9509], ["O", 0.5714, 0.647, 0.6352], ["O", 0.0383, 0.2224, 0.2097], ["O", 0.7971, 0.5734, 0.7393], ["O", 0.1993, 0.2056, 0.7546], ["O", 0.7343, 0.9348, 0.8389], ["Ti", 0.3266, 0.0726, 0.2462], ["O", 0.8009, 0.1792, 0.8559], ["Ti", 0.6776, 0.7317, 0.1698], ["Ti", 0.1019, 0.5023, 0.4813], ["O", 0.3921, 0.3512, 0.1241], ["O", 0.2098, 0.6181, 0.4618], ["O", 0.9422, 0.7635, 0.7288], ["O", 0.9198, 0.0014, 0.2372], ["Ti", 0.0406, 0.0487, 0.1395], ["Ti", 0.7553, 0.2799, 0.9843], ["O", 0.1826, 0.3976, 0.5736], ["O", 0.0217, 0.4582, 0.1135], ["O", 0.1059, 0.9104, 0.0853], ["O", 0.5433, 0.8052, 0.8433], ["Ti", 0.7802, 0.5775, 0.9272], ["O", 0.8253, 0.0524, 0.6017], ["O", 0.0847, 0.3527, 0.3816], ["O", 0.396, 0.2301, 0.9117], ["O", 0.6351, 0.8197, 0.2917], ["O", 0.9001, 0.0823, 0.0408], ["O", 0.6118, 0.5849, 0.897], ["O", 0.7727, 0.6876, 0.0346], ["Ti", 0.35, 0.392, 0.9738], ["O", 0.6135, 0.2943, 0.9248], ["Ti", 0.969, 0.1415, 0.9071], ["Ti", 0.9741, 0.6102, 0.7318], ["O", 0.1979, 0.4021, 0.9593], ["O", 0.3735, 0.6633, 0.8275], ["O", 0.1377, 0.6506, 0.7427], ["Ti", 0.2159, 0.7167, 0.8551], ["O", 0.5506, 0.0318, 0.9748], ["O", 0.3139, 0.0536, 0.0819], ["O", 0.7082, 0.5142, 0.4665], ["O", 0.0021, 0.8142, 0.3886], ["O", 0.5959, 0.3773, 0.2635], ["O", 0.5543, 0.7698, 0.0595], ["Ti", 0.5279, 0.335, 0.7906], ["Ti", 0.4701, 0.4743, 0.1913], ["Ti", 0.0863, 0.9398, 0.432], ["O", 0.4239, 0.7642, 0.4333], ["O", 0.7232, 0.2021, 0.1309], ["O", 0.7782, 0.4362, 0.0021], ["O", 0.0162, 0.5454, 0.3337], ["O", 0.0504, 0.4405, 0.7803], ["O", 0.4228, 0.9737, 0.319], ["O", 0.3734, 0.8339, 0.6518], ["O", 0.6179, 0.108, 0.6906], ["O", 0.8322, 0.3996, 0.2763], ["O", 0.1561, 0.0332, 0.2725], ["Ti", 0.7148, 0.5019, 0.3107], ["Ti", 0.6294, 0.9022, 0.9538], ["Al", 0.0215, 0.8927, 0.7376], ["Ti", 0.3382, 0.1419, 0.7528], ["O", 0.555, 0.1978, 0.4244], ["O", 0.2851, 0.8196, 0.9957], ["O", 0.3858, 0.5321, 0.3078], ["O", 0.7994, 0.6495, 0.2759], ["O", 0.0401, 0.1073, 0.4522], ["O", 0.9464, 0.5772, 0.9032], ["Ti", 0.2239, 0.9629, 0.9566], ["Ti", 0.3845, 0.9024, 0.5093], ["O", 0.9898, 0.2356, 0.6478], ["O", 0.4176, 0.5483, 0.0464], ["Ti", 0.7837, 0.0396, 0.163], ["O", 0.0507, 0.9506, 0.5953], ["Ti", 0.1086, 0.3253, 0.6909], ["Ti", 0.9557, 0.6888, 0.2968], ["O", 0.2335, 0.9003, 0.4528], ["O", 0.249, 0.7286, 0.2319], ["O", 0.1565, 0.6418, 0.9827], ["O", 0.3703, 0.0623, 0.6004]]}, "structure_after_r2scan": {"lattice_angstrom": [[11.635, -0.018, 0.104], [-0.018, 11.304, -0.236], [0.104, -0.236, 11.188]], "sites_fractional": [["O", 0.433, 0.2441, 0.6653], ["Al", 0.5808, 0.9483, 0.3521], ["Ti", 0.5189, 0.1213, 0.5715], ["Ti", 0.1277, 0.1975, 0.3594], ["Ti", 0.4936, 0.6673, 0.9574], ["Ti", 0.4714, 0.7305, 0.7192], ["O", 0.6412, 0.3905, 0.6812], ["O", 0.6039, 0.577, 0.2024], ["O", 0.3215, 0.0111, 0.8439], ["O", 0.0262, 0.2984, 0.8963], ["O", 0.1059, 0.0855, 0.9827], ["O", 0.4467, 0.4339, 0.8183], ["O", 0.725, 0.9334, 0.0787], ["Ti", 0.16, 0.7501, 0.1024], ["O", 0.676, 0.0597, 0.2984], ["Ti", 0.9922, 0.3894, 0.2455], ["Al", 0.4335, 0.1644, 0.0373], ["Ti", 0.6897, 0.5303, 0.63], ["Al", 0.9699, 0.0889, 0.6091], ["Ti", 0.756, 0.0795, 0.7487], ["O", 0.2855, 0.1972, 0.3485], ["O", 0.5503, 0.9615, 0.5082], ["O", 0.4748, 0.1524, 0.2006], ["O", 0.9626, 0.04, 0.7817], ["O", 0.0123, 0.7045, 0.1502], ["Ti", 0.3155, 0.6546, 0.3568], ["Ti", 0.596, 0.2086, 0.2787], ["O", 0.9775, 0.5608, 0.5713], ["O", 0.1393, 0.872, 0.8398], ["Ti", 0.063, 0.4773, 0.9433], ["O", 0.5739, 0.6356, 0.6365], ["O", 0.0501, 0.2164, 0.2166], ["O", 0.797, 0.5732, 0.7437], ["O", 0.1862, 0.1886, 0.7373], ["O", 0.7128, 0.955, 0.8338], ["Ti", 0.3275, 0.0679, 0.2561], ["O", 0.8098, 0.1945, 0.867], ["Ti", 0.6736, 0.7225, 0.1716], ["Ti", 0.0994, 0.4973, 0.4916], ["O", 0.4185, 0.3283, 0.0939], ["O", 0.2129, 0.6064, 0.4642], ["O", 0.9346, 0.7738, 0.7378], ["O", 0.9185, 0.9953, 0.2344], ["Ti", 0.0391, 0.0509, 0.146], ["Ti", 0.7358, 0.2794, 0.9918], ["O", 0.1636, 0.3956, 0.5922], ["O", 0.0255, 0.4372, 0.1001], ["O", 0.1103, 0.9059, 0.0952], ["O", 0.5333, 0.809, 0.8468], ["Ti", 0.7833, 0.5778, 0.929], ["O", 0.8216, 0.0542, 0.6062], ["O", 0.0812, 0.353, 0.3867], ["O", 0.3867, 0.2271, 0.8953], ["O", 0.6472, 0.8233, 0.2941], ["O", 0.9052, 0.116, 0.0575], ["O", 0.6143, 0.593, 0.9033], ["O", 0.7719, 0.695, 0.0409], ["Ti", 0.3636, 0.3984, 0.9496], ["O", 0.6008, 0.2868, 0.9274], ["Ti", 0.9788, 0.1512, 0.9116], ["Ti", 0.9666, 0.6194, 0.7306], ["O", 0.2168, 0.4219, 0.9287], ["O", 0.3737, 0.6563, 0.8238], ["O", 0.1339, 0.6625, 0.7287], ["Ti", 0.2173, 0.7194, 0.8427], ["O", 0.5307, 0.0475, 0.9844], ["O", 0.3114, 0.0704, 0.0876], ["O", 0.7168, 0.5071, 0.4658], ["O", 0.0075, 0.8108, 0.3832], ["O", 0.5962, 0.3754, 0.2666], ["O", 0.5536, 0.7768, 0.0668], ["Ti", 0.5386, 0.3119, 0.7723], ["Ti", 0.477, 0.464, 0.1829], ["Ti", 0.0916, 0.9365, 0.4327], ["O", 0.4215, 0.7509, 0.4231], ["O", 0.7093, 0.2019, 0.1372], ["O", 0.78, 0.433, 0.9994], ["O", 0.0199, 0.5424, 0.3284], ["O", 0.0414, 0.467, 0.7768], ["O", 0.4267, 0.9684, 0.3267], ["O", 0.3721, 0.8216, 0.6485], ["O", 0.6155, 0.1433, 0.7044], ["O", 0.8374, 0.3895, 0.2682], ["O", 0.1579, 0.0301, 0.2813], ["Ti", 0.7211, 0.4948, 0.307], ["Ti", 0.6121, 0.9204, 0.9561], ["Al", 0.0238, 0.8956, 0.7436], ["Ti", 0.3266, 0.1383, 0.7494], ["O", 0.552, 0.1998, 0.4384], ["O", 0.2849, 0.8145, 0.9947], ["O", 0.3798, 0.5141, 0.2947], ["O", 0.7996, 0.6403, 0.2742], ["O", 0.0413, 0.105, 0.4613], ["O", 0.9416, 0.5939, 0.9118], ["Ti", 0.2285, 0.9648, 0.9637], ["Ti", 0.3846, 0.8951, 0.5054], ["O", 0.9748, 0.2418, 0.6493], ["O", 0.4217, 0.5426, 0.0448], ["Ti", 0.7859, 0.0487, 0.1652], ["O", 0.0492, 0.9469, 0.5976], ["Ti", 0.0893, 0.32, 0.7134], ["Ti", 0.9552, 0.6827, 0.2924], ["O", 0.2356, 0.8923, 0.4536], ["O", 0.2442, 0.7191, 0.2297], ["O", 0.1526, 0.6362, 0.9688], ["O", 0.3708, 0.0502, 0.5988]]}, "run_times": ["r²SCAN and HSE06 on the channel in our DFT code, 2 runs (3 to 12 atoms): 8 to 30 s each on 16 vCPUs (AMD EPYC, Intel Xeon).", "melt and quench of the film with PET-MAD, 16 runs (130 atoms): 1,498 to 1,637 s each on 4 vCPUs (AMD EPYC).", "relaxation of the sheet on the film with PET-MAD and D3, 16 runs (166 atoms): 417 to 901 s each on 4 vCPUs (AMD EPYC).", "r²SCAN+rVV10 relaxation of the stack in our DFT code, 16 runs (166 atoms): 62 to 197 s each on 16 vCPUs (AMD EPYC, Intel Xeon).", "melt, quench and vibrations of the glass with PET-MAD, on its energy's gradient, 6 runs (106 atoms): 1,972 to 2,192 s each on 4 vCPUs (Intel Xeon).", "r²SCAN relaxation of the glass in our DFT code, 6 runs (106 atoms): 150 to 600 s each on 16 vCPUs (AMD EPYC).", "levels of the glass in our DFT code, once with HSE06 and twice with dielectric-dependent PBE0, 6 runs (106 atoms): 259 to 404 s each on 16 vCPUs (AMD EPYC)."]}